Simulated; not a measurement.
{"formula": "Mg5Sn2", "space_group": "Ibam", "property": "optical response and colour of a metal", "method": {"name": "r²SCAN", "program": "dft", "known_error": "In our tests on 21 metals, its reflectance near 633 nm missed the measured one by 4 percentage points in the median, but by 19 to 28 in copper, TiN and AuAl₂, and in an earlier test by 38 in VN."}, "notes": ["The spectrum is that of independent particles, without local fields or spin–orbit coupling. The free electrons' damping isn't calculated, but taken as 0.1 eV. The transitions between bands are smeared by 0.1 eV, and their lifetimes, which would smooth peaks and dips, are left out.", "A reflectance is a flat surface's at normal incidence, and the colour is that of its mirror reflection in daylight. They and ε are means over polarisations. The film is free-standing and has that mean ε, and the sunlight is AM1.5G. The sphere is far smaller than the wavelength, and a value for a range is a mean over photon energy.", "The lowest plasmon is taken as the first energy at which ε₁ rises through zero with an ε₂ under 2, or under 5 if that zero is sharp. The strongest peak of energy loss can lie far higher. Over 8 eV ε₁ often grazes zero, so the plasmon can be many eV wide, and another zero could have counted. Its energy hasn't been tested against measurement."], "values": {"unscreened_plasma_energy_of_free_electrons_eV": 5.22, "least_unscreened_plasma_energy_over_polarisations_eV": 4.81, "polarisation_of_plasmon_and_onset": "along c", "lowest_plasmon_eV": 12.39, "interband_onset_eV": null, "reflectance_percent": {"450 nm": 70, "550 nm": 70, "633 nm": 67, "650 nm": 66}, "permittivity_at_633_nm": {"ε1": -7.1, "ε2": 38}, "interband_ε2": {"0.5 eV": 50, "0.75 eV": 36, "1 eV": 31, "1.25 eV": 29, "1.5 eV": 35, "2 eV": 37, "3 eV": 16, "5 eV": 2.4}, "plasmonic_quality_−ε1/ε2_at_633_nm": 0.19, "colour_CIELAB": {"L*": 87, "a*": -1, "b*": -1, "C*": 1}, "sunlight_absorbed_by_an_opaque_piece_percent": 32, "daylight_through_a_10_nm_film_percent": 12, "width_of_hyperbolic_range_eV": 0.0, "absorption_of_a_small_sphere_in_water_um2_per_um3": {"400 to 700 nm": 9.2, "700 to 1350 nm": 4.3}, "mean_interband_ε2_from_800_to_2500_nm": 34}, "structure": {"cell": {"a": 7.305, "b": 14.08, "c": 6.277}, "sites": [["Mg", "4a", 0, 0, 0.25], ["Mg", "8g", 0, 0.229, 0.25], ["Mg", "8j", 0.1716, 0.4091, 0], ["Sn", "8j", 0.227, 0.6227, 0]], "relaxed_in": "r²SCAN", "starting_structure": "a calculated one, made by putting other elements into a structure from the Materials Project or the Crystallography Open Database and relaxing it with the learned potential PET-OMat"}, "ground_state": {"method": "r²SCAN", "program": "dft", "energy_above_hull_meV_per_atom": 85, "magnetic_order": "none"}, "notes_on_the_results": {"notes": ["The free electrons' plasma energy is 5.22 eV (4.8 along a, 5.1 along b and 5.7 along c). The plasmon is given for light polarised along c, where the crystal conducts best. That polarisation's ε₁ first rises through zero at 1.23 eV, but with an ε₂ of 27 that is too damped to count as a plasmon. The lowest zero that is sharp, or has little loss, is the plasmon at 12.39 eV.", "Up to 8 eV, the mean ε₂ of the transitions between bands has a local peak of 37 at 1.9 eV. For light polarised along c, the ε₂ of the transitions between bands is already over 1 at 0.3 eV, the lowest energy that is looked at, so no onset is given. A clear window, in which it stays under 1 just above the plasmon, is looked for only where the plasmon lies under 5 eV.", "At 633 nm, depending on the polarisation, it reflects 69% along a, 67% along b and 65% along c, a contrast of 4 points.", "The absorption of a small sphere of it in water has no strong, clear peak between 0.5 and 5 eV, but rises to 97 μm² per μm³ by 5 eV. The sphere's plasmon needs ε₁ near −3.5 and a small ε₂.", "From 1.43 eV to 1.88 eV, ε₁ is negative for one polarisation and positive for another, and that is the widest of several such stretches. But to count as hyperbolic it has to be larger in size than ε₂ in both, and no such range is 0.05 eV wide. Within that stretch it comes nearest at 1.70 eV, where ε is −8.5 + 41i along a, 8.0 + 37i along b and −0.07 + 28i along c."]}, "run_times": {"this_property": ["r²SCAN single point with independent-particle optics (14 atoms, 200 k-points, 100-point k-mesh for the optics, 173 bands, k·p interpolation between the k-points): 2.3 min on 4 vCPUs (AMD EPYC)."]}}